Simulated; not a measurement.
{"formula": "LiScNiSn", "space_group": "F-43m", "property": "orbital make-up of the electronic states", "method": {"name": "r²SCAN, with Löwdin's projections of the states", "program": "our DFT code", "known_error": "In our tests on 61 crystals, our DFT code and VASP agreed within 0.05 eV on a centre and 1 point on a share nine times in ten, but another choice of orbitals often changes a share by 10 to 60% of itself, and typically moves a centre by 0.1 eV, or by 0.3 for an early metal's d and 0.7 for a metal's p."}, "notes": ["Our DFT code projects the states on free atoms' orbitals, made orthogonal by Löwdin's method, and our own script averages over energy, so counts and shares are approximate.", "A shell's centre is the mean energy of the middle 80% of its filled states, over all its element's atoms, and its marks are the means around their 10% and 90% points. Its count includes its share of the bonds, so a formally empty shell has one too.", "Energies are from the valence-band top, and states are counted down to −12 eV, or −17 for Sc 3d, Sn 5s and Sn 5p. A shell may have gaps between its marks, so its centre is a mean and needn't be a level. Weight in a distant band can pull a mark far out, and the centre too.", "The shares of the highest filled and the lowest empty state are means over any states that are degenerate with them. Those within 0.3 eV can differ, since a flatter band nearby can outweigh that state.", "The rest of the states lies in shells that aren't named, such as most elements' outer s, or in no orbital, as between the atoms. Most metals' empty p shells aren't projected on, so their neighbours' counts and shares take in part of that weight.", "The d shell of Sc is wide enough to take in part of the neighbours' states, so its weight in the filled states can be too high.", "These states are calculated without spin–orbit coupling, which would split Sn 5p.", "The remaining notes are on the crystal's structure and ground state.", "In an intermetallic compound, boride, carbide or silicide of a transition metal, the gap in r²SCAN can be too wide as well as too narrow."], "structure": {"cell": {"a": 6.289}, "sites": [["Li", "4a", 0, 0, 0], ["Sc", "4c", 0.25, 0.25, 0.25], ["Ni", "4b", 0.5, 0.5, 0.5], ["Sn", "4d", 0.75, 0.75, 0.75]], "relaxed_in": "r²SCAN", "starting_structure": "a calculated one from the Open Quantum Materials Database"}, "values": {"filled_shells": {"Sc 3d": {"electrons_per_atom": 2.1, "centre_eV": -1.87, "lower_mark_eV": -5.1, "upper_mark_eV": -0.4}, "Ni 3d": {"electrons_per_atom": 8.9, "centre_eV": -1.89, "lower_mark_eV": -2.9, "upper_mark_eV": -1.1}, "Sn 5s": {"electrons_per_atom": 1.4, "centre_eV": -8.17, "lower_mark_eV": -9.1, "upper_mark_eV": -5.4}, "Sn 5p": {"electrons_per_atom": 3.6, "centre_eV": -2.96, "lower_mark_eV": -4.8, "upper_mark_eV": -0.9}}, "shares_within_0.3_eV_of_the_valence_band_top_percent": {"Sc 3d": 65, "Sn 5p": 14, "Ni 3d": 9, "the rest": 12}, "shares_within_0.3_eV_of_the_conduction_band_bottom_percent": {"Sc 3d": 46, "Ni 3d": 32, "Sn 5p": 10, "Sn 5s": 1, "the rest": 11}, "shares_of_the_highest_filled_state_percent": {"Sc 3d": 78, "Sn 5p": 8, "Ni 3d": 1, "the rest": 13}, "shares_of_the_lowest_empty_state_percent": {"Sc 3d": 43, "Ni 3d": 38, "Sn 5p": 7, "the rest": 12}}, "ground_state": {"method": "r²SCAN", "program": "our DFT code", "energy_above_hull_meV_per_atom": 0, "magnetic_order": "none"}, "run_times": {"this_property": ["Our DFT code, r²SCAN single point with density of states (4 atoms, 8×8×8 k-mesh, 15×15×15 k-mesh for the density of states): 24 s on 4 vCPUs (Intel Xeon)."]}}